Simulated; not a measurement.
{"formula": "Sr3Mn2MoO9", "space_group": "P-3m1", "property": "magnetic ground state among collinear orders", "method": {"name": "r²SCAN+U (U = 1.7 eV on Mn and 2.7 eV on Mo)", "program": "dft", "known_error": "On oxides and halides with a U in our tests, it told rightly whether a magnet has a net moment or is an antiferromagnet in 158 of 184, missed measured ordered moments by 0.3 μB on average, and gave an order to 10 of 11 that really have none. Its competing phases and elements may have used one too. Put on one zero, their energies agreed within 0.13 meV per atom in nine of ten, but about one magnetic run in fifty ended in another state."}, "notes": ["The moments are spins alone, and a site's is that within a sphere whose radius is about 0.4 of its atom's shortest bond.", "A label such as O1 counts that element's sites, in the structure's order.", "The polarisation is averaged over about 0.1 eV."], "caution": "Some of these results are doubtful; see the notes after them.", "values": {"magnetic_order": "ferromagnetic", "kind_of_order_is_decided_in_this_method": false, "net_moment_μB_per_formula_unit": 8.0, "magnetisation_T": 0.51, "site_moments_μB": {"Mn": 3.45, "Mo": 0.06, "O1": -0.04}, "spin_polarisation_at_fermi_level_percent": 100, "whole_band_gap_of_the_insulating_spin_eV": 2.13, "list_of_orders": [{"order": "parallel spins", "energy_meV_per_magnetic_atom": 0}, {"order": "spins opposed in none of the Mn–Mn pairs at 3.87 Å and all at 5.67 Å", "energy_meV_per_magnetic_atom": 8.7}, {"order": "spins opposed in 1/6 of the Mn–Mn pairs at 3.87 Å and 1/3 at 5.67 Å", "energy_meV_per_magnetic_atom": 68}, {"order": "spins opposed in 1/3 of the Mn–Mn pairs at 3.87 Å and 2/3 at 5.67 Å", "energy_meV_per_magnetic_atom": 94}, {"order": "spins opposed in all of the Mn–Mn pairs at 3.87 Å and none at 5.67 Å", "energy_meV_per_magnetic_atom": 519}]}, "structure": {"cell": {"a": 5.556, "c": 6.843}, "sites": [["Sr", "1a", 0, 0, 0], ["Sr", "2d", "1/3", "2/3", 0.3154], ["Mn", "2d", "1/3", "2/3", 0.8415], ["Mo", "1b", 0, 0, 0.5], ["O", "3e", 0.5, 0, 0], ["O", "6i", 0.1621, 0.8379, 0.6606]], "relaxed_in": "r²SCAN+U (U = 1.7 eV on Mn and 2.7 eV on Mo)", "starting_structure": "a calculated one from the Alexandria database"}, "ground_state": {"method": "r²SCAN+U", "program": "dft", "energy_above_hull_meV_per_atom": 9}, "notes_on_the_results": {"notes": ["By their coarse meshes of k-points, the list's energies can be several meV off.", "The pairs that O bridges at over 140° are Mn–O–Mn at 3.87 Å (180°).", "This is the lowest state found from nine collinear starts. The list's distances and energies, per Mn, are from rougher runs with fewer k-points, on the structure relaxed from parallel spins. The list leaves out further states, from +104 up.", "The Mn ions lie on a symmetry axis and, by a rough count from the net moment, may have their d level partly filled, and no run started from a Jahn–Teller distortion that alternates from ion to ion. So r²SCAN+U could have missed a gap that needs such a distortion, or an order of the orbitals or charges.", "The electrons with a U may settle in several states, and this is the lowest that a search found in this cell.", "It is a half-metal, with its gap in the minority spin.", "The crystal comes out as a metal with its U, which suits insulators: a U favours moments, and an order of charges or orbitals that would open a gap can be missed."]}}